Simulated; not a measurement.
{"formula": "Mg3Au4Ga4", "space_group": "Immm", "property": "optical response and colour of a metal", "method": {"name": "r²SCAN", "program": "dft", "known_error": "In our tests on 21 metals, its reflectance near 633 nm missed the measured one by 4 percentage points in the median, but by 19 to 28 in copper, TiN and AuAl₂, and in an earlier test by 38 in VN."}, "notes": ["The spectrum is that of independent particles, without local fields or spin–orbit coupling. The free electrons' damping isn't calculated, but taken as 0.1 eV. The transitions between bands are smeared by 0.1 eV, and their lifetimes, which would smooth peaks and dips, are left out.", "A reflectance is a flat surface's at normal incidence, and the colour is that of its mirror reflection in daylight. They and ε are means over polarisations. The film is free-standing and has that mean ε, and the sunlight is AM1.5G. The sphere is far smaller than the wavelength, and a value for a range is a mean over photon energy. The dip is the lowest clear local minimum from 390 to 750 nm, and its place is only rough.", "r²SCAN puts the filled d bands of Au too high, so any transitions from them begin too low, in a true metal by some tenths of an eV.", "The lowest plasmon is taken as the first energy at which ε₁ rises through zero with an ε₂ under 2, or under 5 if that zero is sharp. The strongest peak of energy loss can lie far higher. Over 8 eV ε₁ often grazes zero, so the plasmon can be many eV wide, and another zero could have counted. Its energy hasn't been tested against measurement."], "values": {"unscreened_plasma_energy_of_free_electrons_eV": 6.0, "least_unscreened_plasma_energy_over_polarisations_eV": 5.27, "polarisation_of_plasmon_and_onset": "along c", "lowest_plasmon_eV": 12.33, "interband_onset_eV": null, "reflectance_percent": {"450 nm": 64, "550 nm": 66, "633 nm": 70, "650 nm": 71}, "permittivity_at_633_nm": {"ε1": -15, "ε2": 20}, "dip_in_reflectance": {"wavelength_nm": 480, "reflectance_percent": 63}, "interband_ε2": {"0.5 eV": 102, "0.75 eV": 63, "1 eV": 44, "1.25 eV": 33, "1.5 eV": 27, "2 eV": 19, "3 eV": 13, "5 eV": 3.6}, "plasmonic_quality_−ε1/ε2_at_633_nm": 0.74, "colour_CIELAB": {"L*": 85, "a*": 2, "b*": 2, "C*": 3}, "sunlight_absorbed_by_an_opaque_piece_percent": 27, "daylight_through_a_10_nm_film_percent": 22, "width_of_hyperbolic_range_eV": 0.0, "absorption_of_a_small_sphere_in_water_um2_per_um3": {"400 to 700 nm": 13, "700 to 1350 nm": 3.4}, "mean_interband_ε2_from_800_to_2500_nm": 49}, "structure": {"cell": {"a": 3.413, "b": 8.176, "c": 14.432}, "sites": [["Mg", "2a", 0, 0, 0], ["Mg", "4j", 0.5, 0, 0.3953], ["Au", "4h", 0, 0.2193, 0.5], ["Au", "4i", 0, 0, 0.2368], ["Ga", "8l", 0, 0.2888, 0.3283]], "relaxed_in": "r²SCAN", "starting_structure": "a calculated one from the Alexandria database"}, "ground_state": {"method": "r²SCAN", "program": "dft", "energy_above_hull_meV_per_atom": 46, "magnetic_order": "none"}, "notes_on_the_results": {"notes": ["The free electrons' plasma energy is 6.00 eV (6.3 along a, 5.3 along b and 6.3 along c). The plasmon is given for light polarised along c, where the crystal conducts best. With the transitions between bands, the lowest plasmon lies at 12.33 eV, where that polarisation's ε₁ rises through zero and ε₂, with the free electrons' part, is 1.2.", "For light polarised along c, the ε₂ of the transitions between bands is already over 1 at 0.3 eV, the lowest energy that is looked at, so no onset is given. A clear window, in which it stays under 1 just above the plasmon, is looked for only where the plasmon lies under 5 eV.", "At 633 nm, depending on the polarisation, it reflects 72% along a, 65% along b and 73% along c, a contrast of 8 points.", "The absorption of a small sphere of it in water has no strong, clear peak between 0.5 and 5 eV, but rises to 149 μm² per μm³ by 5 eV. The sphere's plasmon needs ε₁ near −3.5 and a small ε₂."]}, "run_times": {"this_property": ["r²SCAN single point with independent-particle optics (11 atoms, 320 k-points, 160-point k-mesh for the optics, 141 bands, k·p interpolation between the k-points): 2.2 min on 4 vCPUs (AMD EPYC)."]}}